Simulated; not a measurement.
{"formula": "Na3LiFeH6", "space_group": "R-3m", "property": "refractive index and optical absorption", "method": {"name": "r²SCAN by independent particles, moved to HSE06's gap, without excitons, local fields, phonons or spin–orbit coupling", "program": "dft"}, "notes": ["The onsets share the error of HSE06's gap. In our tests on eight compounds of Cr, Fe, Co or Ni without moments, HSE06's gap was always wider than the measured one, by 0.5 to 2.3 eV, about as much as it lay above plain r²SCAN's.", "Coordinates of k are in the reciprocal axes of the conventional cell.", "The remaining notes are on the crystal's structure and ground state.", "The gap in r²SCAN is typically 20 to 30% too narrow, by our tests.", "r²SCAN puts the magnetic metals Cr, Fe and Co too low in energy beside many of their compounds, so this crystal's energy above the hull may be too high."], "caution": "Some of these results are doubtful; see the notes after them.", "values": {"refractive_index_at_long_wavelengths": 1.7, "electronic_permittivity": 2.9, "refractive_index_at_589_nm": 1.74, "refractive_index_at_589_nm_by_polarisation": {"across c": 1.74, "along c": 1.76}, "birefringence_at_long_wavelengths": 0.016, "birefringence_at_589_nm": 0.019, "abbe_number": 24, "onset_of_direct_absorption_at_1_per_μm_eV": 3.91, "onset_above_band_gap_eV": 0.36, "onset_of_direct_absorption_at_10_per_μm_eV": 5.56, "direct_absorption_at_589_nm_per_μm": 0, "efficiency_of_an_ideal_solar_cell_0.5_μm_thick_by_direct_absorption_percent": 0.2}, "structure": {"cell": {"a": 9.465, "c": 4.912}, "sites": [["Na", "9d", 0.5, 0, 0.5], ["Li", "3b", 0, 0, 0.5], ["Fe", "3a", 0, 0, 0], ["H", "18h", 0.0799, 0.9201, 0.1978]], "relaxed_in": "r²SCAN", "starting_structure": "a calculated one, made by putting other elements into a structure from the Materials Project or the Crystallography Open Database and relaxing it with the learned potential PET-OMat"}, "ground_state": {"method": "r²SCAN", "program": "dft", "energy_above_hull_meV_per_atom": 19, "magnetic_order": "none"}, "notes_on_the_results": {"notes": ["The shift to HSE06's gap, of 1.82 eV, is probably set by d or f levels. It would then be false for the other transitions, and this spectrum far from the real one.", "Every transition is moved up by 1.82 eV, which makes the least direct gap 3.65 eV, as in HSE06. The band gap in HSE06 is 3.54 eV, and without phonons nothing is absorbed between the two.", "The transition across r²SCAN's least direct gap, at the zone-boundary point k = (0, 1, 0.5), is forbidden or nearly so: its Kane energy 2|p|²/m is under 0.01 eV. The first transition at that point whose mean Kane energy is 1 eV or more lies 2.18 eV higher.", "Some polarisation reaches 1 per μm at 3.84 eV, and at 3.95 eV all of them do, a spread of 0.11 eV. By axis, it is first reached at 3.95 eV across c and 3.84 eV along c.", "Up to 11 eV, the mean ε₂, smoothed by 0.1 eV, has peaks of 0.73 at 4.5 eV, 1.0 at 6.0 eV, 6.8 at 7.3 eV and 3.5 at 9.4 eV.", "If this gap lies between the filled and the empty d levels of Fe, HSE06 may overstate it, since in pyrite it sets such levels over 1 eV farther apart than GW does (Zhang and Jiang, 2021, Front. Chem. 9, 747972). The onsets would then be too high, and the index too low."], "on_the_method": {"known_error": "In our test on pyrite, in which so large a shift was set by d levels, this method put the edge of absorption over 1 eV too high."}}, "run_times": {"this_property": ["HSE06 single point with band energies (11 atoms, 80 k-points, bands at 2 k-points): 11 s on 16 vCPUs (Intel Xeon).", "r²SCAN single point with independent-particle optics (11 atoms, 135 k-points, 61 bands, k·p interpolation between the k-points): 19 s on 4 vCPUs (AMD EPYC).", "r²SCAN single point with independent-particle optics (11 atoms, 135 k-points, 1 k-point for the optics, 21 empty bands): 5 s on 4 vCPUs (AMD EPYC).", "Together these used 4.5 vCPU-minutes."]}}